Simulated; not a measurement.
{"property": "capture of carriers at a defect's level", "host": "monoclinic HfO₂", "formula": "HfO2", "space_group": "P2_1/c", "defect": "In on a site of Hf next to an interstitial Li", "symbol": "In_Hf–Li_i", "level": "(0/-1)", "series": ["Capture at the levels of In_Hf–Li_i in monoclinic HfO₂", "Capture at the (0/-1) level of In_Hf in monoclinic HfO₂, alone and with a neighbouring defect", "Capture at the (0/-1) level of Li_i in monoclinic HfO₂, alone and with a neighbouring defect"], "method": "Every value is calculated by DFT, and not measured, in our plane-wave PAW DFT code. Each is under its method's name: the screened hybrid HSE06; DD-r²SCAN, which is r²SCAN with a share of 1/ε∞ = 0.22 of unscreened exact exchange; the middle-range hybrid HISS; or plain r²SCAN, whose gap is too narrow. The cell has 144 sites, on r²SCAN's lattice, with one mean-value k-point and smooth cutoffs centred on 510 eV (HSE06 and HISS) and 540 eV (DD-r²SCAN and r²SCAN). Each charge's start came from a search of many sites, shapes and spins in r²SCAN and HSE06, on an earlier build. HSE06 relaxed those starts. To find two states that a downhill path joins, one charge's structure is then given the other charge and relaxed. Each method relaxed both states at those spins, and followed each along the line through the minima, with closed shells kept unpolarised. Lower electronic states were searched for at both minima's structures, and not at the other points. The points take a looser SCF tolerance than the default, which moved a test's energy by under 0.2 meV. Where the carrier leaves its orbital on the defect, the difference of the two curves is extended as a straight line. Levels have Kumagai and Oba's correction (Phys. Rev. B 89, 195205), and count from that method's own band edges. The ions beyond the cell are added, as a second vibration that a point charge displaces, to the relaxation energies, Huang–Rhys factors, light, barriers and cross-sections. Cross-sections follow Alkauskas, Yan and Van de Walle (Phys. Rev. B 90, 075202), on each method's anharmonic curves. All take HSE06's electron–phonon coupling with the bands within 26 meV of the edge, uncorrected for the cell's charge, and a point charge's Sommerfeld factor at HSE06's harmonic mean mass. That analysis is by our own code. There is no spin–orbit coupling, dispersion term, vibrational entropy or narrowing of the gap by vibrations.", "lab_check": {"result": "This kind missed most of the marks that were set before it was compared with measurements. Only its levels passed. The figures are HSE06's, mostly for Si, Ge and GaN, and no gate oxide or silicon nitride was checked.", "levels": "Passed in HSE06 and DD-r²SCAN, and missed in the other two. 55 of 57 were found, and missed by 0.13 eV on average (10% of the gap), and by up to 0.67. DD-r²SCAN's missed by 0.13, HISS's by 0.18 and r²SCAN's by 0.28. Differences within a host missed by 0.14 eV, which is 90% of their mean size, though those over 0.2 eV had the right sign in 93% of pairs. The only three in oxides (Ga₂O₃ and ZnO) were all about 0.4 eV too shallow (34 to 71% of their depth). HSE06's gaps of GaN and AlN are 8% too narrow, and the other hybrids' 5 to 16% too wide. Oxides' gaps may be further off.", "relaxation_energies": "Missed. 20 were too large by 0.17 eV on average (53% of the measured mean), as an offset and not a factor, and the other hybrids' were larger still. In GaN about 0.07 eV of that comes from how the measured ones are defined. Changes within a host were good to 28%, and those over 0.1 eV had the right sign in 96% of pairs. Ten phonon energies were 37% too low, largely as they leave out the ions beyond the cell.", "light": "Missed. All 16 energies were too low, by 0.45 eV on average (17%; DD-r²SCAN's missed by 12% and HISS's by 11%) and by up to 1.3 in ZnO, though changes over 0.2 eV within a host all had the right sign. Ten widths in GaN were within 11% on average, but their order was unreliable.", "cross_sections": "Missed badly. 30 of 44 got a value. The 16 that release under three times their relaxation energy were off by a median factor of 10, and by up to 10⁵. The other 14 were off by a median factor of about 6,000, and by up to 10¹⁰ or more, nearly all too low, as were all 7 at attractive centres.", "barriers": "Missed. The cross-sections' own had a value for only 11, which missed by 0.02 eV on average, or as much as their size. Of the 16 classical barriers on the curves, 8 were under 0.1 eV, and the rest were 0.12 to 2.3 eV. So a high barrier or a small cross-section here doesn't show that the real capture is slow."}, "known_error": "A random sample, of 69 levels of 25 defects, was repeated in HSE06 in a cell about twice as large, at one k-point. In gaps over 2 eV the levels moved by 0.3% of the gap on average, the relaxation energies by 1.5% of their mean and the barriers by 5% of theirs. In narrower gaps those were 1.3%, 7% and 27%, the last mostly in a few cases. Cross-sections typically moved under twofold, but at worst by over 10⁵ (in Ge). By the later, fuller set of those repeats, about one in nine distances between the minima, and one in seven Huang–Rhys factors, moved by 10% or more. Searching 26 crossings in all coordinates changed their barriers by about 20% of their mean, and lowered 5 by over 0.1 eV. In a small cell, VASP's HSE06 repeated 172 sums of the two relaxation energies to 0.3% of their mean in the wider gaps, and to 0.5% in the narrower. In one more it ended in another electronic state, and was 55% higher. A barrier that rests on an extended curve is rough. Searching 61 defects again, with three times the random moves, found a lower state at 7 of their 183 stable charges (4%).", "definitions": "Q is the mass-weighted distance along the straight line from the higher charge's minimum (x = 0) to the lower's (x = 1). A charge's relaxation energy is its energy at the other's structure above its own minimum. Its phonon energy is from the cell's curvature along Q about that minimum, and its Huang–Rhys factor counts the phonons in its relaxation. A barrier on the curves is the least classical energy at which the two states meet, with the carrier at its band's edge. Tunnelling or a crossing off the line can make a real activation energy far lower, and a repulsive centre's field adds to it. Marcus's is (released − λ)²/4λ, for the mean relaxation energy λ, where the two are within twofold. A capture is inverted if it releases more than the final charge's relaxation energy. Light's energies are vertical ones, between the level and that band's edge. They're given where they lie in the gap and both charges keep the carrier on the defect, and don't show that it glows. A width is at half height, for a Gaussian. It takes one vibration along the line for all those in the cell, and so is narrower than they would give wherever soft and stiff ones both take part. A cross-section is for direct capture by many phonons alone, into one final structure, and is the coefficient over √(3kT/m), with the density-of-states mass. It leaves out capture through excited or hydrogen-like states, other vibrations, Auger capture and light, so a real one can be far larger. The carrier is taken to be in its band, though many oxides trap holes by themselves. A host's atom between the sites, with an empty site beside it, has sometimes just swung aside by about 1 Å, with its bonds whole. A small v is a vacancy.", "notes_with_values_in_HSE06_unless_they_name_another_method": ["In this host HSE06 traps a hole with no defect, about 0.11 eV from its band's edge. So a defect binds one only by as much as its level is deeper than that.", "Some of these results are doubtful; see the notes after them."], "band_gap_eV": {"HSE06": 5.72, "DD-r²SCAN": 6.58, "HISS": 6.58, "r²SCAN": 4.59}, "level_above_valence_band_eV": {"HSE06": 5.66, "DD-r²SCAN": 6.17, "HISS": 6.42}, "distance_between_the_minima_u½Å": {"HSE06": 3.27, "DD-r²SCAN": 3.62, "HISS": 3.1}, "longest_move_of_an_atom_Å": {"HSE06": 0.56, "DD-r²SCAN": 0.64, "HISS": 0.48}, "part_of_each_relaxation_energy_from_ions_beyond_the_cell_eV": 0.28, "states": [{"charge": 0, "net_spin_μB": 0, "structure_in_HSE06": "One Li lies between the sites, with 5 O at 1.84 to 2.12 Å, 1 In at 2.36 Å and 1 Hf at 2.62 Å. One In lies on a 7-fold site of Hf, with 7 O at 2.13 to 2.45 Å and 1 Li at 2.36 Å. Those two atoms are 2.36 Å apart.", "relaxation_energy_eV": {"HSE06": 1.02, "DD-r²SCAN": 1.15, "HISS": 1.12}, "phonon_energy_meV": {"HSE06": 27, "DD-r²SCAN": 26, "HISS": 29}, "Huang_Rhys_factor": {"HSE06": 31.0, "DD-r²SCAN": 36.0, "HISS": 33.0}}, {"charge": -1, "net_spin_μB": 1, "structure_in_HSE06": "One Li lies between the sites, with 4 O at 1.87 to 1.96 Å, 1 In at 2.44 Å and 1 Hf at 2.51 Å. One In lies on a 7-fold site of Hf, with 7 O at 2.15 to 2.41 Å and 1 Li at 2.44 Å. Those two atoms are 2.44 Å apart.", "relaxation_is_a_rough_one_from_an_extended_curve_in": "HSE06, DD-r²SCAN and HISS", "relaxation_energy_eV": {"HSE06": 0.64, "DD-r²SCAN": 0.72, "HISS": 0.86}, "phonon_energy_meV": {"HSE06": 20, "DD-r²SCAN": 21, "HISS": 23}, "Huang_Rhys_factor": {"HSE06": 21.0, "DD-r²SCAN": 24.0, "HISS": 28.0}}], "electron_capture": {"reaction": "In_Hf–Li_i(0) + e⁻ → In_Hf–Li_i(-1)", "centre": "neutral", "energy_released_eV": {"HSE06": 0.06, "DD-r²SCAN": 0.41, "HISS": 0.15}, "barrier_rests_on_an_extended_curve_in": "HSE06, DD-r²SCAN and HISS", "barrier_on_the_curves_eV": {"DD-r²SCAN": 0.05}, "Marcus's_barrier_eV": {"HSE06": 0.18, "DD-r²SCAN": 0.07, "HISS": 0.18}, "absorbed_light_that_frees_the_carrier_eV": {"HSE06": 1.09, "DD-r²SCAN": 1.56, "HISS": 1.27}, "doubts_on_the_cross_section": "A value over 2.7e-14 cm² passes what s-wave scattering allows at 300 K, so it only shows that the capture is very fast.", "direct_multiphonon_cross_section_at_300_K_cm²": {"HSE06": 4.2e-16, "DD-r²SCAN": 5.1e-14, "HISS": 2.5e-16}, "its_range_among_the_hybrids_in_decades": 2.3, "in_HSE06": {"coupling_eV_per_u½Å": 0.069, "coupling_taken_at": "In_Hf–Li_i(-1)", "Sommerfeld_factor_at_300_K": 1.0, "coefficient_at_300_K_cm³_per_s": 3.9e-09, "cross_section_cm²": {"150 K": 1.8e-17, "450 K": 1.5e-15}, "its_activation_energy_near_300_K_eV": 0.1}}, "hole_capture": {"reaction": "In_Hf–Li_i(-1) + h⁺ → In_Hf–Li_i(0)", "centre": "attractive", "energy_released_eV": {"HSE06": 5.66, "DD-r²SCAN": 6.17, "HISS": 6.42}, "barrier_on_the_curves_eV": {"HSE06": "over 2.5", "DD-r²SCAN": "over 2.5", "HISS": "over 2.5"}, "Marcus's_barrier_eV": {"HSE06": "over 2.5", "DD-r²SCAN": "over 2.5", "HISS": "over 2.5"}, "emitted_light_eV": {"HSE06": 4.63, "DD-r²SCAN": 5.02, "HISS": 5.3}, "its_width_at_0_K_eV": {"HSE06": 0.49, "DD-r²SCAN": 0.5, "HISS": 0.52}, "doubts_on_the_cross_section": "In HSE06 the capture releases over three times its relaxation energy, where one vibration gives far too little, and other routes usually take over. An attractive centre often captures much faster through its hydrogen-like states.", "direct_multiphonon_cross_section_at_300_K_cm²": {"HSE06": "under 1e-24", "DD-r²SCAN": "under 1e-24", "HISS": "under 1e-24"}, "in_HSE06": {"coupling_eV_per_u½Å": 0.0072, "coupling_taken_at": "In_Hf–Li_i(-1)", "Sommerfeld_factor_at_300_K": 15.0}}, "agreement_between_methods": {"the_level_lies": {"in the gap's upper half": "HSE06, DD-r²SCAN and HISS"}, "the_lower_barrier_on_the_curves_is": {"the electron's": "HSE06, DD-r²SCAN and HISS"}, "the_electron's_capture_is": {"not inverted": "HSE06, DD-r²SCAN and HISS"}, "the_hole's_capture_is": {"inverted": "HSE06, DD-r²SCAN and HISS"}, "range_of_λ_among_the_hybrids_as_percent_of_its_mean": 17}, "atoms_in_HSE06": {"orbital_that_takes_the_carrier": "By Löwdin's projections at x = 0.4 and one k-point, which can make like atoms differ, it has 28% on Hf1 (mostly d), 12% on Hf2 (mostly d), 6% on Hf3 (mostly d) and 5% on Hf4 (mostly d), and 21% on the half of the atoms that is furthest from the defect.", "bonds_and_near_distances_that_change_most_Å_from_0_to_-1": ["O5–Li1 2.124 → 2.711", "O4–Li1 2.077 → 1.871", "Hf1–Hf2 3.40 → 3.23", "O3–Li1 2.074 → 1.927", "O11–Hf4 2.256 → 2.122", "Hf1–Li1 2.616 → 2.508", "Hf1–O10 2.135 → 2.225"], "columns": "atom | place at x = 0, in Å from the defect's middle | move to x = 1, in Å | moments at x = 0 and 1, in μB | Bader charges likewise", "nearest_atoms": ["Li1 | -0.69 -0.22 0.94 | -0.45 0.27 -0.21 | 0.00 0.01 | 0.88 0.87", "In1 | 0.69 0.22 -0.94 | 0.01 -0.03 0.05 | 0.00 0.00 | 2.00 2.01", "O1 | -1.58 -1.69 1.60 | 0.06 0.04 -0.08 | 0.00 0.03 | -1.41 -1.42", "O2 | -1.02 0.79 2.54 | -0.02 0.01 0.00 | 0.00 0.01 | -1.41 -1.41", "O3 | -1.20 -0.84 -0.97 | -0.02 0.03 -0.02 | 0.00 0.00 | -1.38 -1.39", "O4 | -0.60 1.65 0.04 | 0.00 0.04 -0.03 | 0.00 0.00 | -1.37 -1.39", "O5 | 1.18 -1.21 0.70 | 0.07 -0.03 -0.02 | 0.00 0.00 | -1.42 -1.39", "O6 | -0.18 0.90 -2.76 | 0.01 -0.02 0.02 | 0.00 0.00 | -1.35 -1.35", "O7 | 2.24 1.39 -1.80 | 0.00 -0.01 0.01 | 0.00 0.00 | -1.39 -1.39", "O8 | 1.73 -1.38 -1.99 | 0.01 0.00 -0.01 | 0.00 0.00 | -1.39 -1.39", "O9 | 1.79 1.32 0.95 | -0.01 0.00 0.00 | 0.00 0.00 | -1.40 -1.40", "Hf1 | -2.87 -0.23 2.38 | -0.05 -0.11 0.07 | 0.00 0.33 | 2.75 2.48", "O10 | -3.41 1.23 0.92 | 0.02 -0.03 -0.01 | 0.00 0.01 | -1.41 -1.43", "O11 | -4.36 -1.36 3.32 | -0.17 0.02 0.10 | 0.00 0.05 | -1.40 -1.45", "Hf2 | -4.99 -2.83 1.88 | 0.06 0.03 0.02 | 0.00 0.18 | 2.77 2.66", "Hf3 | -3.19 -2.40 4.94 | -0.03 -0.01 -0.01 | 0.00 0.10 | 2.77 2.71", "Hf4 | -5.44 0.22 4.51 | 0.01 0.00 0.02 | 0.00 0.04 | 2.77 2.75"]}, "curves_in_HSE06": {"columns": "x | Q in u½Å | the cell's energy in eV above its own minimum, of In_Hf–Li_i(0) | of In_Hf–Li_i(-1). Brackets mark a point that the curve leaves out, as one charge's electrons are changing their state there or before it, and a dash one that wasn't obtained.", "points": ["-1.27 | -4.13 | 2.676 | (2.795)", "-1.01 | -3.31 | 1.467 | (1.601)", "-0.74 | -2.40 | 0.659 | (0.807)", "-0.41 | -1.35 | 0.178 | (0.339)", "0.00 | 0.00 | 0.000 | (0.160)", "0.20 | 0.65 | 0.034 | (0.160)", "0.40 | 1.31 | 0.129 | 0.130", "0.60 | 1.96 | 0.280 | 0.069", "0.80 | 2.61 | 0.483 | 0.019", "1.00 | 3.27 | 0.741 | 0.000", "1.53 | 5.01 | 1.725 | 0.183", "1.94 | 6.33 | 2.820 | 0.648", "2.32 | 7.57 | 4.208 | 1.449", "2.67 | 8.73 | 5.959 | 2.662"]}, "host_crystal": {"primitive_cell_Å": ["5.1136 0.0000 -0.0068", "0.0000 5.1816 0.0000", "-0.8647 0.0000 5.2237"], "supercell_matrix": [[-1, 2, -1], [1, 2, 1], [2, -1, -1]], "nearest_image_Å": 12.4, "means_over_directions_in_r²SCAN": {"optical_permittivity": 4.55, "static_permittivity": 17.6, "mean_longitudinal_optical_phonon_meV": 83}, "masses_of_one_band_and_valley_in_HSE06": {"electron": {"density_of_states": 1.6, "harmonic_mean": 1.3}, "hole": {"density_of_states": 3.1, "harmonic_mean": 2.7}}}, "notes_on_the_results": {"notes_with_values_in_HSE06_unless_they_name_another_method": ["In_Hf–Li_i(-1) is never the lowest charge (a negative U), by at least 0.10 eV: 0 and -2 are equal at 5.56 eV from the valence band's edge.", "In DD-r²SCAN an atom moves by over 0.6 Å, so one straight vibration describes the change only roughly.", "In r²SCAN a carrier spread over the cell on relaxing, so there are no values."]}, "run_times": ["HSE06 relaxation and search for lower electronic states in our DFT code, 3 runs (145 atoms): 30 to 38 s each on one H100.", "HSE06 in our DFT code: both charges' relaxations, the points of both curves, and the searches for lower electronic states (145 atoms): 258 s on one H100.", "HSE06 relaxation of the perfect supercell, and band edges in the primitive cell, in our DFT code (144 atoms): 19 s on one H200.", "HSE06 electron–phonon couplings with the band edges in our DFT code (145 atoms): 117 s on one H100.", "DD-r²SCAN in our DFT code: both charges' relaxations, the points of both curves, and the searches for lower electronic states (145 atoms): 325 s on one H100.", "DD-r²SCAN relaxation of the perfect supercell, and band edges in the primitive cell, in our DFT code (144 atoms): 17 s on one H200.", "HISS in our DFT code: both charges' relaxations, the points of both curves, and the searches for lower electronic states (145 atoms): 340 s on one H100.", "HISS relaxation of the perfect supercell, and band edges in the primitive cell, in our DFT code (144 atoms): 49 s on one H200.", "r²SCAN in our DFT code: both charges' relaxations, the points of both curves, and the searches for lower electronic states (145 atoms): 2,819 s on 32 vCPUs (Intel Xeon Platinum 8175M).", "r²SCAN relaxation of the perfect supercell, and band edges in the primitive cell, in our DFT code (144 atoms): 20 s on 32 vCPUs (AMD EPYC)."]}